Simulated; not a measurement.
{"material": "I4/mmm KrF₂(112) on Pm-3m BaSnO₃(110)", "family": "junctions of semiconductors and insulators", "design": {"substrate": "BaSnO3", "film": "KrF2", "fit": 1}, "method": "One abrupt interface between two stoichiometric slabs in vacuum, at 0 K, with the film strained to the substrate. Indices are on the axes of each space group's standard setting. Each crystal was relaxed beforehand in r²SCAN+rVV10 in VASP. The learned potential PET-MAD ranked its faces and endings, and with D3 chose the arrangement, and but for magnetic metals and some other magnets set the film's thinning and inner displacements and each slab's far face, which DFT holds as they are. r²SCAN+rVV10 in our DFT code (PAW, 480 eV, dipole correction) relaxed up to 6 Å on each side of the interface, and the same atoms of each slab alone, for up to three pairs of endings. The values are those of the pair with the highest work of separation less the cost of its two cuts, which is the potential's less what the bare slabs gain in DFT. Band edges are those of the unstrained bulk crystals in HSE06, plus any spin–orbit shift from r²SCAN in VASP, lined up by the atoms' potentials in each slab's middle, and followed to the interface along any field there.", "check_against_measurements": {"summary": "The valence offsets were compared with published measurements on 103 pairs, whatever face was measured, and the conduction offsets on 40, many of them derived from measured gaps. They were 0.91 and 0.93 eV off (root mean square). Half of the valence offsets were within 0.38 eV, but 19 missed by over 1 eV, and the worst by 3.9 eV. Sorted afterwards, those with a face that is said to be made neutral by a partly filled plane, or with a warning of a field, did no better than predicting no change, and those with a gap of over 6 eV were about 1.2 eV off. The work and the dipole are unchecked. About a fifth of the library was added after this comparison: most of its magnets, ordered alloys and semimetals, every crystal of over 24 atoms, and those with Pr, Nd or a noble gas.", "properties": {"valence offset": {"bar": "missed, with a mean error in a change of 0.92 eV, against a bar of 0.35 and 1.76 for predicting no change", "least_change_taken_as_resolved": "0.95 eV"}, "conduction offset": {"bar": "missed, with a mean error in a change of 0.70 eV, against a bar of 0.35 and 1.42 for predicting no change", "least_change_taken_as_resolved": "0.95 eV"}}}, "known_limit": "Our DFT code often warns that a k-mesh, which is shifted off Γ, lacks the crystal's symmetry. For 107 bulk crystals with that warning, the HSE06 gaps were within 0.1 eV of VASP's. Its effect on the slabs is untested.", "warnings": ["Nothing tests how far the two crystals would react in time, or whether this interface could be grown. Other faces, endings or oxygen contents can give very different values."], "caution": "Some of these results are doubtful; see the notes after them.", "substrate": {"formula": "BaSnO3", "space_group": "Pm-3m", "lattice_lengths_A": [4.123, 4.123, 4.123], "face": "(110)", "cells_in_the_ending": 1, "outer_planes_before_relaxing": "O, BaSnO at 1.5 Å, O₂ at 2.9 Å (the cut goes through a plane of O₂, and leaves it partly filled, with O)", "on_the_relaxed_bare_face": "each element's outermost atom lies at a depth of 0.0 Å for O, 1.0 Å for Ba and 1.2 Å for Sn", "hse06_gap_eV": 2.58, "r2scan_rvv10_gap_without_spin_orbit_coupling_eV": 1.63, "spin_orbit_coupling_included": true, "bare_ionisation_energy_eV": 7.59, "bare_electron_affinity_eV": 5.0}, "film": {"formula": "KrF2", "space_group": "I4/mmm", "lattice_lengths_A": [4.014, 4.014, 6.481], "face": "(112)", "cells_in_the_ending": 1, "outer_planes_before_relaxing": "F, Kr at 1.3 Å, F at 2.1 Å, F at 2.5 Å", "on_the_relaxed_bare_face": "each element's outermost atom lies at a depth of 0.0 Å for F and 1.3 Å for Kr", "note": "The lattice lengths are the unstrained crystal's, and the bare levels the strained film's.", "hse06_gap_eV": 4.64, "r2scan_rvv10_gap_without_spin_orbit_coupling_eV": 3.28, "spin_orbit_coupling_included": true, "bare_ionisation_energy_eV": 10.37, "bare_electron_affinity_eV": 5.73}, "fit": "1 cell of KrF₂(112) on 1 of BaSnO₃(110), with [11-1] along [001], in 24.0 Å² and 62 atoms; the film is strained by +2.7% and −4.3% in the plane and +2.1% along its normal", "values": {"valence_offset_eV": -1.63, "conduction_offset_eV": 0.43, "work_of_separation_J_per_m2": 2.38, "shortest_distance_across_A": 1.95, "interface_dipole_eV": 1.16, "alignment": "straddling (type I), with the lower conduction edge in BaSnO₃ and the higher valence edge in BaSnO₃"}, "standard_errors": {}, "definitions": {"valence_offset_eV": "The film's valence edge less the substrate's.", "conduction_offset_eV": "The film's conduction edge less the substrate's.", "work_of_separation_J_per_m2": "The energy to part the interface into two relaxed slabs, with the film still strained.", "shortest_distance_across_A": "The shortest distance between an atom of the substrate and one of the film.", "interface_dipole_eV": "How far joining raises the film's levels against the substrate's, from where a common vacuum level puts them."}, "search": ["the learned potential PET-MAD, with D3's dispersion, relaxed 32 placings, and has a work of separation of 2.45 J/m² for this one", "BaSnO₃ ends, before relaxing and in one cell of its face, in O, BaSnO at 1.5 Å, O₂ at 2.9 Å (the cut goes through a plane of O₂, and leaves it partly filled, with O)", "KrF₂ ends, before relaxing and in one cell of its face, in F, Kr at 1.3 Å, F at 2.1 Å, F at 2.5 Å"], "other_endings": [], "bonding": "shortest distance across 1.95 Å (Kr–O, the film's atom first); contacts within 1.17 times their covalent radii and 0.7 Å of both atoms' shortest: Kr–O 4.2 per nm² at 1.95 Å, F–Sn 4.2 per nm² at 2.04 Å, F–Ba 12.5 per nm² at 2.69–3.09 Å", "structure": {"cell_A": [[4.123, 0.0, 0.0], [0.0, 5.831, 0.0], [0.0, 0.0, 56.0]], "symbols": "O Ba Sn O O O Ba Sn O O O Ba Sn O O O Ba Sn O O O Ba Sn O O O Ba Sn O O O Ba Sn O O F Kr F F Kr F F Kr F F Kr F F Kr F F Kr F F Kr F F Kr F F Kr F", "substrate_atoms": 35, "positions_from_the_learned_potential_A": [[2.06, 4.47, 7.44], [0.0, 5.68, 8.45], [2.06, 2.97, 8.69], [0.0, 2.62, 8.6], [2.06, 1.3, 9.89], [2.06, 4.23, 10.26], [4.12, 2.89, 11.57], [2.06, 5.83, 11.53], [4.12, 0.02, 11.52], [2.06, 4.37, 13.0], [2.06, 1.46, 13.0], [0.0, 0.0, 14.45], [2.06, 2.92, 14.45], [0.0, 2.92, 14.45], [2.06, 1.46, 15.91], [2.06, 4.37, 15.91], [0.0, 2.92, 17.37], [2.06, 0.0, 17.37], [0.0, 0.0, 17.37], [2.06, 4.37, 18.83], [2.06, 1.46, 18.83], [0.0, 0.0, 20.29], [2.06, 2.92, 20.29], [0.0, 2.92, 20.29], [2.06, 1.46, 21.74], [2.06, 4.37, 21.74], [4.12, 2.92, 23.19], [2.06, 0.0, 23.2], [4.12, 5.82, 23.19], [2.06, 4.44, 24.71], [2.06, 1.47, 24.62], [0.02, 0.01, 26.35], [2.06, 2.91, 26.03], [0.0, 2.88, 26.02], [2.04, 4.3, 27.55], [1.69, 3.77, 48.56], [0.35, 3.79, 47.22], [3.61, 0.9, 46.25], [3.13, 3.81, 45.87], [2.33, 0.85, 44.82], [1.23, 3.73, 43.9], [1.05, 0.8, 43.42], [4.08, 3.71, 42.48], [3.29, 0.77, 41.48], [2.82, 3.69, 41.05], [1.89, 0.77, 40.18], [0.95, 3.69, 39.31], [0.49, 0.77, 38.87], [3.68, 3.69, 38.0], [2.74, 0.77, 37.13], [2.28, 3.69, 36.69], [1.34, 0.77, 35.82], [0.41, 3.69, 34.95], [4.07, 0.77, 34.52], [3.16, 3.74, 33.62], [2.58, 0.78, 32.22], [1.78, 3.81, 32.3], [1.38, 0.65, 30.78], [3.96, 3.06, 30.7], [0.12, 0.5, 29.27], [2.92, 3.66, 29.15], [2.09, 1.38, 27.38]], "relaxed_positions_A": [[2.06, 4.47, 7.44], [0.0, 5.68, 8.45], [2.06, 2.97, 8.69], [0.0, 2.62, 8.6], [2.06, 1.3, 9.89], [2.06, 4.23, 10.26], [4.12, 2.89, 11.57], [2.06, 5.83, 11.53], [4.12, 0.02, 11.52], [2.06, 4.37, 13.0], [2.06, 1.46, 13.0], [0.0, 0.0, 14.45], [2.06, 2.92, 14.45], [0.0, 2.92, 14.45], [2.06, 1.46, 15.91], [2.06, 4.37, 15.91], [0.0, 2.92, 17.37], [2.06, 0.0, 17.37], [0.0, 0.0, 17.37], [2.06, 4.37, 18.83], [2.06, 1.46, 18.83], [0.0, 0.0, 20.29], [2.06, 2.92, 20.29], [0.0, 2.92, 20.29], [2.06, 1.46, 21.74], [2.06, 4.37, 21.74], [4.12, 2.92, 23.18], [2.06, 0.0, 23.2], [4.12, 5.83, 23.2], [2.05, 4.44, 24.7], [2.06, 1.46, 24.63], [0.01, 0.03, 26.3], [2.05, 2.91, 26.03], [-0.0, 2.88, 26.02], [2.02, 4.3, 27.54], [2.24, 3.69, 48.16], [0.9, 3.71, 46.83], [4.16, 0.82, 45.85], [3.67, 3.73, 45.48], [2.87, 0.77, 44.43], [1.78, 3.65, 43.51], [1.59, 0.72, 43.03], [4.63, 3.63, 42.09], [3.83, 0.69, 41.09], [3.37, 3.61, 40.66], [2.43, 0.69, 39.79], [1.5, 3.61, 38.91], [1.03, 0.69, 38.48], [4.22, 3.61, 37.61], [3.29, 0.69, 36.73], [2.82, 3.61, 36.3], [1.89, 0.69, 35.43], [0.96, 3.61, 34.55], [4.61, 0.69, 34.12], [3.66, 3.63, 33.29], [2.75, 0.68, 32.04], [2.23, 3.62, 32.04], [1.43, 0.7, 30.7], [4.49, 3.4, 30.43], [0.08, 0.71, 29.32], [3.18, 3.77, 29.01], [2.09, 1.39, 27.38]], "largest_force_eV_per_A": 0.145}, "notes_on_the_results": {"warnings": ["BaSnO₃'s bare levels, and so the dipole, are those of its partly filled plane, and may be far from a real surface's. So may the line-up, where the crystals hardly bond.", "The joined cell has rearranged, moving an atom of F in KrF₂ by 2.3 Å, and another search could end elsewhere.", "The crystals have begun to react or mix, and the values include that. These atoms have lost at least half of their shortest bonds to their own crystal, and are bonded to the other: 1 Kr of KrF₂ (from F to O) and 1 F of KrF₂ (from Kr to Sn).", "In the joined cell, through much of the slab of KrF₂, some distances between neighbours have changed by about 0.3 Å beyond any strain, so it may no longer have the structure that is named.", "KrF₂ relaxed to a volume 8% under that of the measured structure from which it started."]}, "run_times": ["structure search with the learned potential PET-MAD and D3 (62 atoms): 206 s on 16 vCPUs (AMD EPYC).", "r²SCAN+rVV10 potentials and edges of a bulk crystal in our DFT code, 2 runs (3 to 5 atoms): 4 to 8 s each on 16 vCPUs (AMD EPYC).", "HSE06 band edges of a bulk crystal in our DFT code, 2 runs (3 to 5 atoms): 5 to 6 s each on 16 vCPUs (AMD EPYC).", "r²SCAN+rVV10 relaxation of a slab in our DFT code, 3 runs (27 to 62 atoms): 30 to 778 s each on 16 vCPUs (AMD EPYC).", "r²SCAN+rVV10 single point of a slab in our DFT code, 3 runs (27 to 62 atoms): 11 to 52 s each on 16 vCPUs (AMD EPYC)."]}